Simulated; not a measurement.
{"formula": "Y12Cu5Sn", "space_group": "Immm", "property": "magnetic ground state among collinear orders", "method": {"name": "r²SCAN", "program": "dft", "known_error": "On metals with no moment on V to Ni or in an f shell in our tests, it told rightly whether a magnet has a net moment or is an antiferromagnet in 4 of 7, gave moments to 7 of 18 that have no magnetic order, and made weak magnets' moments several times too large. Its competing phases and elements may have used any of our builds. Put on one zero, their energies agreed within 0.13 meV per atom in nine of ten, but about one magnetic run in fifty ended in another state."}, "notes": ["The values with spin–orbit coupling rest on a further run, with no atom moved and the spins started along c. All the others leave it out.", "The polarisation is averaged over about 0.1 eV.", "This is the lowest state found from eight collinear starts."], "caution": "Some of these results are doubtful; see the notes after them.", "values": {"magnetic_order": "ferromagnetic", "kind_of_order_is_decided_in_this_method": false, "net_moment_μB_per_formula_unit": 0.75, "magnetisation_T": 0.019, "spin_polarisation_at_fermi_level_percent": 4, "with_spin_orbit": {"net_spin_moment_μB_per_formula_unit": 0.71}, "without_it_on_the_same_k_points": {"net_spin_moment_μB_per_formula_unit": 0.7}}, "structure": {"cell": {"a": 9.491, "b": 9.719, "c": 10.139}, "sites": [["Y", "8l", 0, 0.1928, 0.2211], ["Y", "8m", 0.3039, 0, 0.3211], ["Y", "8n", 0.2857, 0.1801, 0], ["Cu", "2a", 0, 0, 0], ["Cu", "4g", 0, 0.3623, 0], ["Cu", "4j", 0.5, 0, 0.1206], ["Sn", "2c", 0.5, 0.5, 0]], "relaxed_in": "r²SCAN", "starting_structure": "a calculated one from the Alexandria database"}, "ground_state": {"method": "r²SCAN", "program": "dft", "energy_above_hull_meV_per_atom": 17}, "notes_on_the_results": {"notes": ["Its moments are too faint for the states to be ranked, so the kind of order isn't decided.", "The moment lies between the atoms. DFT often gives a metal weak moments that the real one lacks, so this one's may not be real."]}}